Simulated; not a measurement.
{"formula": "CsAg2Br2Cl", "space_group": "Cmcm", "property": "electric field gradients and quadrupole couplings", "method": {"name": "r²SCAN+rVV10", "program": "dft", "known_error": "In our tests on 74 crystals, 83 quadrupole couplings of various elements lay typically 10% from the measured ones, and within 25% four times in five, though small ones can be far off."}, "notes": ["The gradients are for atoms at rest. Vzz is the tensor's principal value of largest size. A coupling is the size of eQVzz/h, for the isotope's tabulated quadrupole moment Q (Stone, IAEA, INDC(NDS)-0833, 2021).", "The remaining notes are on the crystal's structure and ground state.", "r²SCAN+rVV10 puts Cu's and Ag's filled d levels too high, so such a compound's gap is typically 1 to 2 eV too narrow, and can close."], "caution": "Some of these results are doubtful; see the notes after them.", "values": {"sites": {"Cs": {"Vzz_1e21_V_per_m2": 6.69, "asymmetry": 0.3, "isotope": "133Cs", "quadrupole_coupling_size_MHz": 0.555, "highest_NQR_line_MHz": 0.118}, "Ag": {"Vzz_1e21_V_per_m2": 5.51, "asymmetry": 0.88}, "Br": {"Vzz_1e21_V_per_m2": 18.9, "asymmetry": 0.77, "isotope": "79Br", "quadrupole_coupling_size_MHz": 141, "highest_NQR_line_MHz": 77.3}, "Cl": {"Vzz_1e21_V_per_m2": 4.42, "asymmetry": 0.45, "Vzz_axis": "along a", "isotope": "35Cl", "quadrupole_coupling_size_MHz": 8.74, "highest_NQR_line_MHz": 4.52}}}, "structure": {"cell": {"a": 10.578, "b": 12.245, "c": 5.796}, "sites": [["Cs", "4c", 0, 0.2022, 0.25], ["Ag", "8e", 0.3232, 0, 0], ["Br", "8g", 0.1988, 0.8555, 0.25], ["Cl", "4c", 0, 0.607, 0.25]], "relaxed_in": "r²SCAN+rVV10", "starting_structure": "a calculated one from the Alexandria database"}, "ground_state": {"method": "r²SCAN+rVV10", "program": "dft", "energy_above_hull_meV_per_atom": 36, "magnetic_order": "none"}, "notes_on_the_results": {"notes": ["By Löwdin's projections, Cl's p orbital along the axis of Vzz holds 1.83 electrons, and the two across it 1.87 each on average. These counts move charge from anions to cations, so they compare only between sites with like neighbours, and to about 0.03 electron. In our tests an imbalance of under 0.2 electron followed the gradient poorly.", "Where the asymmetry is near 1, Vzz's sign and axis say little."]}, "run_times": {"this_property": ["r²SCAN+rVV10 single point with electric field gradients (12 atoms, 120 k-points): 28 s on 4 vCPUs (Intel Xeon).", "r²SCAN+rVV10 single point (12 atoms, 120 k-points): 42 s on 4 vCPUs (Intel Xeon).", "Together these used 4.7 vCPU-minutes."]}}